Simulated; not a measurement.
{"formula": "Sr(BF4)2", "space_group": "C2/m", "property": "relaxed structure and formation energy", "method": {"name": "r²SCAN", "program": "dft", "known_error": "On oxides and halides in our tests, it missed measured formation enthalpies by 0.07 eV per atom and volumes by 1% on average. Its competing phases and elements may have used any of our builds. Put on one zero, their energies agreed within 0.13 meV per atom in nine of ten, but about one magnetic run in fifty ended in another state."}, "notes": ["A learned potential took the relaxation's first steps, and DFT finished it. No distortion of lower symmetry was looked for, except any that an order of spins or orbitals brings, so the crystal may be unstable against one.", "The hull is built from a list of measured and predicted phases of these elements, in the same method. Most of those were relaxed by a learned potential and then loosely by DFT, which in a few left the potential's cell as it was.", "A label such as F1 counts that element's sites, in the structure's order.", "The formation energy is relative to fcc Sr (ferromagnetic in r²SCAN, unlike the real metal; the moments lower that metal by about 8 meV per Sr atom), α-rhombohedral B and F₂ molecules.", "The gap of a halide in r²SCAN is typically 25 to 35% too narrow, by our tests."], "structure": {"cell": {"a": 9.487, "b": 4.939, "c": 6.065, "beta": 113.68}, "sites": [["Sr", "2a", 0, 0, 0], ["B", "4i", 0.2058, 0, 0.6929], ["F", "4i", 0.1613, 0, 0.4442], ["F", "4i", 0.3679, 0, 0.8102], ["F", "8j", 0.148, 0.2278, 0.7658]], "relaxed_in": "r²SCAN", "before_relaxation": {"source": "a calculated one from the Alexandria database", "space_group": "C2/m", "cell": {"a": 9.729, "b": 5.067, "c": 6.116, "beta": 113.54}, "sites": [["Sr", "2a", 0, 0, 0], ["B", "4i", 0.2049, 0, 0.6933], ["F", "4i", 0.1592, 0, 0.4434], ["F", "4i", 0.3643, 0, 0.8076], ["F", "8j", 0.1479, 0.2246, 0.7673]]}}, "values": {"formation_energy_eV_per_atom": -3.453, "energy_above_hull_meV_per_atom": 28, "cohesive_energy_eV_per_atom": 5.38, "band_gap_eV": 9.39, "gap_is_direct": false, "least_direct_gap_eV": 9.45, "density_g_per_cm3": 3.33, "volume_Å3_per_atom": 11.83, "magnetic_order": "none", "dimensions_of_bonding": 3, "is_polar": false, "nearest_neighbours_Å": {"B–F": 1.39, "Sr–F": 2.51}, "neighbours": {"Sr": "10 F (2 at 2.51, 4 at 2.62 and 4 at 2.80 Å) [4 more F at 3.34 Å]", "B": "4 F (1 at 1.39, 2 at 1.40 and 1 at 1.41 Å)", "F1": "1 B at 1.39 Å and 1 Sr at 2.51 Å", "F2": "1 B at 1.41 Å and 2 Sr at 2.80 Å", "F3": "1 B at 1.40 Å and 1 Sr at 2.62 Å"}, "lowest_mixture_of_other_formulas": [{"formula": "BF3", "space_group": "P2_1/c", "share_of_atoms": 0.727, "formation_energy_eV_per_atom": -2.998, "structure_is_from": "the Materials Project"}, {"formula": "SrF2", "space_group": "Fm-3m", "share_of_atoms": 0.273, "formation_energy_eV_per_atom": -4.24, "structure_is_from": "the Materials Project"}], "energy_above_that_mixture_meV_per_atom": -116}, "measured": ["Measured on Sr(BF4)2 (phase not stated): formation enthalpy -921 kcal/mol (298 K).", "Measured on Sr(BF4)2 (phase not stated): formation enthalpy -921 kcal/mol, or -3.63 eV/atom (298 K).", "Measured on SrB2F8 (Pbca): volume 14.03 Å³/atom (296 K, diffraction).", "Measured on SrB2F8 (Pbca): volume 11.90 Å³/atom (200 K, diffraction)."], "notes_on_the_results": {"notes": ["Through its 10 F, Sr shares edges with 2 Sr and 2 B, and corners with 6 B. Through its 4 F, B shares an edge with 1 Sr, and corners with 3 Sr.", "The crystal lies 28 meV per atom above another structure of this formula, in space group Pbca. That structure has a formation energy of −3.481 eV per atom and 14.0 Å³ per atom, and is listed with 88 atoms in its primitive cell. On its own mesh of k-points, that structure's gap is 9.2 eV in r²SCAN. The Materials Project or the COD lists a sample in that space group.", "No moments survive from a start with parallel spins.", "The band gap is indirect, from a point near k = (0.2, 0, −0.36) to Γ. The least direct gap lies at Γ. Here k is in the reciprocal axes of the conventional cell."]}, "run_times": {"relaxation_and_ground_state": ["The learned potential PET-MAD, first guess at the structure, which DFT may not use (11 atoms): 13 s on 4 vCPUs (AMD EPYC).", "r²SCAN single point, 2 runs (11 atoms): 9 s (72 k-points, spin-polarised) and 14 s (300 k-points) on 4 vCPUs (AMD EPYC).", "r²SCAN relaxation (11 atoms, 72 k-points, 6 steps): 15 s on 4 vCPUs (AMD EPYC).", "r²SCAN single point with band energies (11 atoms, 72 k-points, bands at 155 k-points): 7 s on 16 vCPUs (AMD EPYC).", "r²SCAN single point with band energies (11 atoms, 72 k-points, bands at 21 k-points): 5 s on 4 vCPUs (Intel Xeon).", "Together these used 5.6 vCPU-minutes."]}}